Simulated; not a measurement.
{"formula": "Pr2Ni12As7", "space_group": "P-6", "property": "Bader charges", "method": {"name": "r²SCAN, with Bader's analysis of the density", "program": "our DFT code", "known_error": "In our tests on ten compounds of lanthanides with 4f in the core, our DFT code's charge on the lanthanide was 0.03 to 0.08 e higher than VASP's, and no other element's differed by more."}, "notes": ["Sites are numbered by element in the order of the structure's list, and are given only where an element's atoms differ by 0.05 e or more.", "A Bader charge is not an oxidation state: in a salt it's usually smaller, and in an alloy it also counts how the atoms share the space.", "Our own script averages the atoms' charges, and gives any maximum of the density on a bond between two like atoms of a non-metal or metalloid to those atoms.", "Electrons between the atoms, as in an electride, count as an atom's unless the density has a maximum there.", "The remaining notes are on the crystal's structure and ground state.", "Pr is calculated as trivalent, with its 4f electrons held in the core, so their moment and levels are left out. Its PAW file is pslibrary's, regenerated with an added f projector that was set by agreement with VASP."], "values": {"mean_charges_e": {"Pr": 1.54, "Ni": 0.04, "As": -0.51}, "charges_of_unlike_sites_e": {"Ni1": -0.06, "Ni2": 0.03, "Ni3": -0.04, "Ni4": 0.24, "As1": -0.25, "As2": -0.54, "As3": -0.57}, "mean_basin_volumes_Å3": {"Pr": 18.4, "Ni": 11.7, "As": 16.7}}, "structure": {"cell": {"a": 9.342, "c": 3.889}, "sites": [["Pr", "1a", 0, 0, 0], ["Pr", "1d", "1/3", "2/3", 0.5], ["Ni", "3j", 0.1, 0.3913, 0], ["Ni", "3j", 0.3901, 0.2038, 0], ["Ni", "3k", 0.0399, 0.7558, 0.5], ["Ni", "3k", 0.5583, 0.1299, 0.5], ["As", "1e", "2/3", "1/3", 0], ["As", "3j", 0.0674, 0.6266, 0], ["As", "3k", 0.2679, 0.0341, 0.5]], "relaxed_in": "r²SCAN", "starting_structure": "a calculated one from the Materials Project"}, "ground_state": {"method": "r²SCAN", "program": "our DFT code", "energy_above_hull_meV_per_atom": 14, "magnetic_order_without_4f_moments": "none"}, "run_times": {"this_property": ["Our DFT code, r²SCAN single point with Bader charges (21 atoms, 351 k-points): 62 s on 16 vCPUs (Intel Xeon)."]}}